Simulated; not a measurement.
{"formula": "PbRh3O6", "space_group": "Cmmm", "property": "band gap", "method": {"name": "HSE06, without phonons or spin–orbit coupling", "program": "dft", "known_error": "In our tests HSE06 left no gap in two magnets that are measured to have one of about 1 eV or more."}, "notes": ["The calculation keeps the crystal's symmetry, so it could miss a gap that needs orbitals or charges to order, or atoms to pair.", "Spin–orbit coupling, which is left out, can open a gap in a partly filled 4d or 5d shell.", "An atomic sphere holds only a third to three quarters of a 4d or 5d ion's spin.", "The remaining notes are on the crystal's structure and ground state.", "Without a U, r²SCAN can turn an insulating oxide or halide with moments into a metal.", "r²SCAN can give a metal moments that are too large, or that the real one lacks, and can choose the wrong order."], "caution": "The crystal's structure or ground state is in some doubt; see the notes after the results.", "structure": {"cell": {"a": 7.202, "b": 10.24, "c": 3.163}, "sites": [["Pb", "2a", 0, 0, 0], ["Rh", "2b", 0.5, 0, 0], ["Rh", "4f", 0.25, 0.25, 0.5], ["O", "4j", 0, 0.1697, 0.5], ["O", "8p", 0.201, 0.3696, 0]], "relaxed_in": "r²SCAN", "starting_structure": "a calculated one from the Alexandria database"}, "values": {"band_gap_eV": 0.0, "sizes_of_the_largest_moments_within_atomic_spheres_μB": {"Rh": 0.33}}, "ground_state": {"method": "r²SCAN", "program": "dft", "energy_above_hull_meV_per_atom": 11, "band_gap_eV": 0.0, "band_gap_with_spin_orbit_eV": 0.0, "magnetic_order": "ferromagnetic", "kind_of_order_is_decided_in_this_method": false}, "notes_on_the_results": {"notes": ["Neither spin has a gap at the Fermi level in HSE06.", "The remaining notes are on the crystal's structure and ground state.", "The magnetic order is undecided, since the lowest states are too close to rank with confidence."]}, "run_times": {"this_property": ["HSE06 single point with band energies, 2 runs (10 atoms, 150 k-points, bands at 11 k-points, spin-polarised): 30 to 60 s each on 16 vCPUs.", "PBEsol+U single point, 2 runs (10 atoms, 45 k-points, spin-polarised): 4 to 5 s each on 4 vCPUs (AMD EPYC).", "PBEsol+U search for the lowest filling of the orbitals (10 atoms, 45 k-points, spin-polarised, light settings): 15 s on 4 vCPUs (AMD EPYC).", "Together these used 26 vCPU-minutes."]}}